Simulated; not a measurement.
{"formula": "SbAsTe3", "space_group": "C2/m", "property": "surface energy and band edges", "of": {"face": "(1 0 0)", "termination": "Te, with AsTe at 1.28 Å beneath it as cut"}, "method": {"name": "r²SCAN+rVV10 on a slab, with HSE06 for the band edges that are marked so", "program": "dft", "known_error": "In our tests on ten faces, ionisation energies were on average 0.4 eV off in HSE06 and 0.8 in r²SCAN, and up to 1.1 and 1.7 too low (MgO), and seven faces' affinities 0.3 and 0.4 eV off on average, and up to 0.9 and 1.2; the surface energy is untested."}, "notes": ["Layers, chains or molecules can stay where the learned potential left them, with forces under the limit, so the outer atoms' moves are unsure.", "The cut breaks no bond between nearest neighbours.", "The slab is bare and stoichiometric. A learned potential (PET-OMat) chose its cut and starting positions, from which r²SCAN+rVV10 relaxed it, with its middle held. A reconstruction may have been missed.", "The remaining notes are on the crystal's structure and ground state.", "The ground state's two gaps alone don't show whether spin–orbit coupling has inverted the bands.", "Without spin–orbit coupling, a narrow gap in r²SCAN+rVV10 of a compound of Sb, Te, Hg or Tl can be too wide as well as too narrow.", "With spin–orbit coupling a gap in r²SCAN+rVV10 is usually too narrow, unless the bands are inverted, so it needn't be nearer the real one than the gap without."], "caution": "Some of these results are doubtful; see the notes after them.", "values": {"surface_energy_J_per_m2": 0.21, "ionisation_energy_eV": 4.73, "electron_affinity_eV": 4.47, "ionisation_energy_hse06_eV": 4.82, "electron_affinity_hse06_eV": 4.32, "gap_at_face_eV": 0.26, "tensile_surface_stress_averaged_over_directions_N_per_m": 0.0, "outer_atoms_move_out_from_slab_middle_A": {"Te": -0.03}}, "structure": {"cell": {"a": 14.746, "b": 4.151, "c": 10.344, "beta": 96.66}, "sites": [["Sb", "4i", 0.1984, 0, 0.1413], ["As", "4i", 0.3795, 0, 0.5556], ["Te", "4i", 0.0323, 0, 0.3021], ["Te", "4i", 0.2201, 0, 0.6518], ["Te", "4i", 0.381, 0, 0.0456]], "relaxed_in": "r²SCAN+rVV10", "starting_structure": "a calculated one, made by putting other elements into a structure from the Materials Project or the Crystallography Open Database and relaxing it with the learned potential PET-OMat", "slab": {"atoms": 30, "thickness_A": 22.0, "surface_cell": {"a": 4.15, "b": 10.34, "gamma": 90.0}}}, "ground_state": {"method": "r²SCAN+rVV10", "program": "dft", "energy_above_hull_meV_per_atom": 16, "magnetic_order": "none"}, "notes_on_the_results": {"notes": ["The values leave out spin–orbit coupling, which takes the crystal's gap from 0.26 to 0.15 eV, and can move both band edges. If it inverts the bands, the real face may have states that cross the gap.", "The remaining notes are on the crystal's structure and ground state.", "Another structure of this formula, one from Alexandria in space group Pnma, lies 6 meV per atom below the crystal."]}, "run_times": {"this_property": ["The learned potential PET-OMat, first guess at the structure, which DFT may not use (10 atoms): 8 s on 4 vCPUs (Intel Xeon).", "The learned potential PET-OMat, screening and relaxations of candidate slabs, 3 runs (at most 128 atoms): from 24 s (1 face) to 4.1 min (16 faces) on 16 vCPUs (AMD EPYC), summing to 5.4 min.", "r²SCAN+rVV10 relaxation in a fixed cell, 6 runs (cell with vacuum): from 18 s (20 atoms, 18 k-points, 7 steps) to 55 s (40 atoms, 12 k-points, 5 steps) on 16 vCPUs (AMD EPYC), summing to 3.2 min.", "r²SCAN+rVV10 single point, 4 runs: from 10 s (10 atoms, 105 k-points) to 25 s (20 atoms, 21 k-points, cell with vacuum) on 4 vCPUs (AMD EPYC), summing to 76 s.", "r²SCAN+rVV10 single point, 8 runs: from 9 s (10 atoms, 126 k-points) to 46 s (40 atoms, 21 k-points, cell with vacuum) on 16 vCPUs, summing to 2.8 min.", "r²SCAN+rVV10 single point with band energies, 3 runs (cell with vacuum): from 37 s (30 atoms, 21 k-points, bands at 21 k-points) to 74 s (40 atoms, 21 k-points, bands at 26 k-points) on 16 vCPUs (AMD EPYC), summing to 2.6 min.", "r²SCAN+rVV10 single point with band energies, 2 runs (10 atoms, 60 k-points, bands at 1 k-point): 10 s each on 4 vCPUs (AMD EPYC).", "HSE06 single point with band energies, 4 runs (10 atoms, 60 k-points): from 37 s (bands at 14 k-points) to 87 s (bands at 15 k-points) on 16 vCPUs, summing to 3.6 min.", "HSE06 single point, 3 runs (cell with vacuum): from 15 min (20 atoms, 8 k-points) to 3.2 h (30 atoms, 8 k-points) on 16 vCPUs (AMD EPYC), summing to 3.8 h.", "Together these used 66 vCPU-hours.", "These runs were for 3 cuts of its faces together."]}}